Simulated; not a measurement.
{"formula": "Ba2CrO4", "space_group": "Pnma", "property": "magnetic ordering temperature, exchange couplings and magnons", "method": {"name": "r²SCAN+U (U = 1 eV on Cr) fit to collinear orders' energies, with a classical Monte Carlo", "program": "The DFT code and UppASD 6.0.2", "known_error": "On oxides and fluorides with a U it was mostly too low, and came within a quarter of the measured ordering temperature for 7 of 9 in our first test but only 1 of 11 in a second, where it gave 0.1 to 2 times the measured one, and it was far too high for a ferromagnetic iodide."}, "notes": ["These values belong to the calculated collinear order, which may well not be the real one, and another order would have others.", "The couplings are from the energies of collinear orders, with the relaxed crystal held. 21 runs were made, in cells of up to 56 atoms. The k-meshes have 12 to 24 points.", "The model leaves out anisotropy, which can hold a collinear order against a small gain.", "The Curie–Weiss temperature is much rougher than an ordering temperature, and can have the wrong sign where couplings compete.", "A coupling's neighbours are the number of such pairs that an atom of its first site has, on average.", "With the same couplings, quantum spins S would have mean-field and Curie–Weiss temperatures (S + 1)/S times as large as these classical ones.", "With a U the couplings and magnons may still be too strong. Classical spins order too low, which can hide that in the temperature.", "The remaining notes are on the crystal's structure and ground state.", "In our tests on oxides, the gap in r²SCAN with a U missed measured ones by 0.5 eV on average, and was about as often too wide as too narrow.", "r²SCAN+U can choose the wrong magnetic order, or give one to a crystal that really has none."], "caution": "Some of these results are doubtful; see the notes after them.", "structure": {"cell": {"a": 7.637, "b": 5.9, "c": 10.526}, "sites": [["Ba", "4c", 0.0059, 0.25, 0.1961], ["Ba", "4c", 0.3494, 0.25, 0.9262], ["Cr", "4c", 0.2816, 0.25, 0.5783], ["O", "4c", 0.0107, 0.25, 0.9197], ["O", "4c", 0.1888, 0.25, 0.4217], ["O", "8d", 0.1915, 0.0046, 0.648]], "relaxed_in": "r²SCAN+U (U = 1 eV on Cr)", "starting_structure": "a calculated one from the Materials Project"}, "values": {"curie_temperature_K": null, "mean_field_temperature_K": null, "curie_weiss_temperature_K": -1.4, "model_keeps_the_order": false, "magnon_bandwidth_meV": null, "mean_spins_with_what_they_induce_μB": {"Cr": 2.0}, "chief_couplings": [{"pair": "Cr–Cr", "distance_Å": 4.75, "neighbours": 2, "spins": "half opposed", "J_meV": -0.17}, {"pair": "Cr–Cr", "distance_Å": 5.26, "neighbours": 2, "spins": "half opposed", "J_meV": -0.15}, {"pair": "Cr–Cr", "distance_Å": 5.47, "neighbours": 2, "spins": "half opposed", "J_meV": 0.22}, {"pair": "Cr–Cr", "distance_Å": 5.9, "neighbours": 2, "spins": "parallel", "J_meV": 0.02}, {"pair": "Cr–Cr", "distance_Å": 6.05, "neighbours": 4, "spins": "half opposed", "J_meV": -0.03}, {"pair": "Cr–Cr", "distance_Å": 7.64, "neighbours": 2, "spins": "parallel", "J_meV": -0.09}, {"pair": "Cr–Cr", "distance_Å": 7.9, "neighbours": 4, "spins": "half opposed", "J_meV": 0.03}, {"pair": "Cr–Cr", "distance_Å": 7.9, "neighbours": 2, "spins": "half opposed", "J_meV": 0.0}]}, "ground_state": {"method": "r²SCAN+U", "program": "dft", "energy_above_hull_meV_per_atom": 0, "magnetic_order": "ferrimagnetic", "kind_of_order_is_decided_in_this_method": false}, "notes_on_the_results": {"notes": ["They are fitted to E = −Σ J e·e over pairs of unit vectors, so a positive J favours parallel spins. There are 9 couplings, out to 9.4 Å, which take in those of longer bonds. Of the couplings, 1 is too small to tell from none, and taken as none. The fit misses the energies by 0.00 meV per spin, where those energies span 0.81 meV per spin. One of the orders lies 0.56 meV per spin below the calculated order.", "All of one atom's couplings add up to: Cr −0.13 meV. In such a sum each counts as positive where it favours this order. In the model, parallel spins lie 0.12 meV per spin above this order, with the structure held.", "Cooled in UppASD, the model ends in a spiral or canted state, 0.58 meV per spin below this order. In that state the Cr–Cr pairs at 5.47 Å that are opposed in this order have a mean cosine of +1.00, and the Cr–Cr pairs at 7.64 Å that are parallel in this order have a mean cosine of −0.96.", "In a classical Monte Carlo (UppASD) the cooled state orders at 2.2 K, against 3.9 K in mean field. Since that state isn't the collinear order that was calculated, neither of its temperatures is given as a value. In a ferrimagnet the Curie–Weiss temperature describes only the susceptibility far above the transition, and says little about the transition itself.", "The remaining notes are on the crystal's structure and ground state.", "The magnetic order is undecided, since the lowest states are too close to rank with confidence.", "The gap depends on the order: in r²SCAN+U and on the same k-points, another state, with opposed spins and no net moment, has a gap that is 0.08 eV wider."]}, "run_times": {"this_property": ["r²SCAN+U single point, 18 runs (spin-polarised): from 13 s (56 atoms, 12 k-points) to 28 s (56 atoms, 16 k-points) on 16 vCPUs (AMD EPYC), summing to 6.2 min.", "r²SCAN+U single point, 3 runs (28 atoms, 24 k-points, spin-polarised): 30 to 46 s each on 4 vCPUs (AMD EPYC), summing to 2.0 min.", "UppASD, classical Heisenberg Monte Carlo temperature scan with the model's ground state (4 spins and 40 couplings per cell, supercells of some thousands of spins): 46 s on 16 vCPUs (Intel Xeon).", "Together these used 2.0 vCPU-hours."]}}